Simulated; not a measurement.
{"series": "Knocking atoms off bare Si(100), with buckled dimers (p(2×2)), then modified (added HBr: 2 in the cell, or 1.7 per nm²), along the normal", "what_changes": "the kicked atoms", "about": "These values are gathered from the members' own records, and the series may have further members that aren't given here. A pair of members is compared in the methods that have both. The methods disagree on it if two put it in opposite orders, each by more than any stated margin, and it's otherwise too close to tell if one is within that margin. Signs are counted likewise. A percentage is null where the mean size is within the margin. Agreement between methods doesn't show that they're right.", "quantities": [{"quantity": "the least kick that takes it off, in eV", "methods_and_checks": ["Molecular dynamics in r²SCAN in VASP, on few k-points, with each threshold found to within 3%. Where surfaces are compared, each has one site, chosen for its few bonds to the host, and beside a foreign atom if any is. It needn't be the easiest site. A group's atoms all get the same velocity, and the threshold for a recoil of just one of them could be quite different. A sample was searched again in other functionals. Three thresholds in r²SCAN were checked against electron-beam damage. A threshold's largest part is the energy to free an atom, which was checked by 24 elements' cohesive energies, without zero-point or spin–orbit terms. In r²SCAN those are a mean of 0.36 eV (6%) off, and the differences between elements 0.51 eV (25%), of which 94% have the right sign. The three thresholds meet the marks that were set beforehand, but those differences miss theirs, of 20%, so a comparison between elemental solids is rough."], "members": [{"member": "Br from atom 73, with 1 bond to Si", "r²SCAN": 4.79}, {"member": "H from atom 72, with 1 bond to Si", "r²SCAN": 3.6}, {"member": "SiBr from atom 69, with 3 bonds to Si", "note": "A weaker kick tears the group apart, so this doesn't show how strongly its leading atom is held. Its own record lists doubts.", "r²SCAN": 18.4}]}, {"quantity": "the frozen removal energy, in eV", "methods_and_checks": ["In VASP, on few k-points. The energy to take the kicked atoms far away with every atom frozen, theirs and the slab's, as single points on the r²SCAN structure. The slab and the free atoms are each neutral, and each the lowest that a few starting spins led to. The other methods start from r²SCAN's electronic states, and only rVV10 has long-range dispersion. Nothing relaxes, so it's more than a desorption energy. It can't be measured."], "members": [{"member": "Br from atom 73, with 1 bond to Si", "r²SCAN": 3.64, "r²SCAN+rVV10": 3.76, "PBEsol": 3.83, "RPBE": 3.32, "HSE06": 3.6}, {"member": "H from atom 72, with 1 bond to Si", "r²SCAN": 3.5, "r²SCAN+rVV10": 3.51, "PBEsol": 3.49, "RPBE": 3.34, "HSE06": 3.49}, {"member": "SiBr from atom 69, with 3 bonds to Si", "note": "Its own record lists doubts.", "r²SCAN": 6.35, "r²SCAN+rVV10": 6.6, "PBEsol": 6.34, "RPBE": 5.56, "HSE06": 6.42}], "agreement": {"margin": 0.1, "all methods": {"on_each_member's_sign": {"agree": 3, "disagree": 0}, "on_each_pair's_order": {"agree": 2, "disagree": 0, "too_close_to_tell": 1}}, "r²SCAN+rVV10 against r²SCAN": {"on_each_member's_sign": {"agree": 3, "disagree": 0}, "on_each_pair's_order": {"agree": 3, "disagree": 0}, "mean_difference": 0.127, "mean_absolute_difference_as_percent_of_the_mean_size": 2.8, "mean_absolute_difference_in_changes_between_members_as_percent_of_their_mean_size": 8.4}, "PBEsol against r²SCAN": {"on_each_member's_sign": {"agree": 3, "disagree": 0}, "on_each_pair's_order": {"agree": 3, "disagree": 0}, "mean_difference": 0.0567, "mean_absolute_difference_as_percent_of_the_mean_size": 1.6, "mean_absolute_difference_in_changes_between_members_as_percent_of_their_mean_size": 7.0}, "RPBE against r²SCAN": {"on_each_member's_sign": {"agree": 3, "disagree": 0}, "on_each_pair's_order": {"agree": 2, "disagree": 0, "too_close_to_tell": 1}, "mean_difference": -0.423, "mean_absolute_difference_as_percent_of_the_mean_size": 9.4, "mean_absolute_difference_in_changes_between_members_as_percent_of_their_mean_size": 22.1}, "HSE06 against r²SCAN": {"on_each_member's_sign": {"agree": 3, "disagree": 0}, "on_each_pair's_order": {"agree": 3, "disagree": 0}, "mean_difference": 0.00667, "mean_absolute_difference_as_percent_of_the_mean_size": 0.9, "mean_absolute_difference_in_changes_between_members_as_percent_of_their_mean_size": 3.9}}}]}